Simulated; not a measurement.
{"formula": "Bi(SeO3)Cl", "space_group": "Pnma", "property": "refractive index and optical absorption", "method": {"name": "r²SCAN with spin–orbit coupling, by independent particles, with the shift that would give HSE06's gap without the coupling, and without excitons, local fields or phonons", "program": "dft", "known_error": "In our tests it missed 15 measured gaps of compounds of Tl, Pb or Bi by 0.4 eV on average, mostly too low, and eight refractive indices were 4% too high."}, "notes": ["Each transition is smeared by 0.1 eV, which limits how well an onset is placed.", "Local fields, which are strong in a molecule or a molecular ion, would lower the index most along its bonds, and can halve the birefringence.", "The remaining notes are on the crystal's structure and ground state.", "With spin–orbit coupling a gap in r²SCAN is usually too narrow, so it needn't be nearer the real one than the gap without."], "values": {"refractive_index_at_long_wavelengths": 2.09, "electronic_permittivity": 4.38, "refractive_index_at_589_nm": 2.17, "refractive_index_at_589_nm_by_polarisation": {"along a": 2.11, "along b": 2.25, "along c": 2.15}, "birefringence_at_long_wavelengths": 0.116, "birefringence_at_589_nm": 0.138, "abbe_number": 19, "onset_of_direct_absorption_at_1_per_μm_eV": 4.21, "onset_above_band_gap_eV": 0.14, "onset_of_direct_absorption_at_10_per_μm_eV": 4.35, "direct_absorption_at_589_nm_per_μm": 0, "efficiency_of_an_ideal_solar_cell_0.5_μm_thick_by_direct_absorption_percent": 0.0}, "structure": {"cell": {"a": 11.904, "b": 5.336, "c": 7.006}, "sites": [["Bi", "4c", 0.0497, 0.25, 0.2049], ["Se", "4c", 0.2886, 0.25, 0.5131], ["Cl", "4c", 0.4395, 0.25, 0.8913], ["O", "4c", 0.2302, 0.25, 0.2923], ["O", "8d", 0.1166, 0.5112, 0.976]], "relaxed_in": "r²SCAN", "starting_structure": "a measured one from the Crystallography Open Database"}, "ground_state": {"method": "r²SCAN", "program": "dft", "energy_above_hull_meV_per_atom": 0, "magnetic_order": "none"}, "notes_on_the_results": {"notes": ["Every transition is moved up by 0.76 eV, which without the coupling would make the least direct gap 5.11 eV, as in HSE06. The coupling narrows r²SCAN's least direct gap by 0.91 eV, to 3.44 eV, which the shift makes 4.20 eV. It narrows r²SCAN's band gap by 0.88 eV, and the same change turns the 4.95 eV in HSE06 into 4.08 eV.", "The polarisations' onsets lie close together: their spread, from where one reaches 1 per μm to where all do, is 0.04 eV.", "Up to 11 eV, the mean ε₂, smoothed by 0.1 eV, has peaks of 5.9 at 4.9 eV and 6.0 at 7.3 eV.", "Without the coupling, by the same functional and shift, absorption would reach 1 per μm at 5.11 eV, which is 0.16 eV above its band gap of 4.95 eV; the index at 589 nm would be 2.11; the Abbe number would be 24.8; a film's efficiency would be 0.0%.", "The remaining notes are on the crystal's structure and ground state.", "The crystal's relaxation began in space group Pna2_1 with 24 atoms in the primitive cell, and ended within 0.03 Å of the higher symmetry of space group Pnma.", "Without spin–orbit coupling, a wide gap in r²SCAN of an oxide of Bi is typically within about 10% of the measured edge of absorption."]}, "run_times": {"this_property": ["r²SCAN single point (24 atoms, 24 k-points): 19 s on 4 vCPUs (AMD EPYC).", "r²SCAN single point (24 atoms, 108 k-points): 20 s on 16 vCPUs (AMD EPYC).", "HSE06 single point with band energies (24 atoms, 18 k-points, bands at 11 k-points): 48 s on 16 vCPUs (AMD EPYC).", "r²SCAN+SOC single point with band energies (24 atoms, 24 k-points, with a search for the band edges over many further k-points): 49 s on 16 vCPUs (AMD EPYC).", "r²SCAN+SOC single point with independent-particle optics (24 atoms, 32 k-points, 864-point k-mesh for the optics, 400 bands): 16 min on 16 vCPUs (AMD EPYC).", "r²SCAN single point with independent-particle optics (24 atoms, 32 k-points, 864-point k-mesh for the optics, 200 bands): 2.9 min on 16 vCPUs (AMD EPYC).", "r²SCAN single point with independent-particle optics (24 atoms, 40 k-points, 20-point k-mesh for the optics, 200 bands, k·p interpolation between the k-points): 2.2 min on 4 vCPUs (AMD EPYC).", "Together these used 5.6 vCPU-hours."]}}